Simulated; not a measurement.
{"material": "amorphous B₀.₇Al₀.₃O₁.₅ on 4H-SiC", "family": "amorphous insulators on GaN and silicon carbide", "design": {"channel": "4H-SiC", "host": "B", "guest": "Al", "share": 0.3, "nitrogen": 0}, "what": "one periodic stack of amorphous B₀.₇Al₀.₃O₁.₅ and 4H-SiC(0001), with two interfaces", "formula": "Al15B35C120H24O87Si120", "method": "Quenched from the melt with the learned potential PET-MAD, and partly relaxed in r²SCAN with the channel's inner planes held. The barriers use this stack's line-up, HSE06 edges for the channel, and dielectric-dependent PBE0 edges for the vibrating glass. The channel is two mirrored halves, whose backs are capped with hydrogen and face each other across a gap.", "check_against_measurements": {"summary": "Barriers for holes were compared with 18 photoemission values from three groups, mostly of simple oxides on GaN. A change of insulator within one group's values was 0.63 eV off, against 1.03 eV for predicting no change, but among the metal oxides alone it was hardly better than predicting no change. Barriers for electrons failed the same check (1.6 eV off, no better than no change), and oxynitrides, the interface's own dipole and the other properties are unchecked.", "properties": {"barrier for holes": {"bar": "missed, with an error in a change of 0.63 eV, where 0.5 was allowed and predicting no change gives 1.03", "least_change_taken_as_resolved": "0.65 eV"}}, "failed": {"barrier for electrons": "an error in a change of 1.63 eV, against a bar of 0.50 and 1.60 for predicting no change"}}, "known_limit": "Against 12 measured cases on GaN and SiC, ten of this method's conduction edges were within about 0.8 eV, as often high as low. MgO's was about 3 eV too low, and that of an oxide of Al and Ti 1.5 eV too high. So a change in the barrier for electrons between insulators was no better than predicting none.", "caveats": ["By our own rule, a cell is partly crystallised if its cations' strongest Bragg peak is over half a perfect crystal's. Glassy ones have 0.15 to 0.4 of it, and some lie between.", "The hybrid's gaps of these glasses can miss those of real films by about 2 eV either way. Silica's is 9.9 eV against a measured 8.9 (Afanas'ev and Stesmans, 2000), and MgO's barriers on GaN are 2.3 eV for holes and 0.1 for electrons, against a measured 1.2 and 2.8 (Supardan and colleagues, 2019)."], "quench_ps": 13.8, "partly_crystallised": false, "strongest_bragg_peak_of_the_cations": 0.194, "barriers_ev": {"electrons": 3.419, "holes": 2.688}, "r2scan_gap_at_one_k_point_ev": 2.165, "largest_force_left_ev_angstrom": 0.178, "structure_from_learned_potential": {"lattice_angstrom": [[9.228, 5.328, 0.0], [-9.228, 5.328, 0.0], [0.0, 0.0, 46.927]], "sites_fractional": [["Si", 0.9952, 0.4998, 0.5811], ["Si", 0.1663, 0.8303, 0.5829], ["Si", 0.9982, 0.9953, 0.5825], ["Si", 0.1729, 0.3392, 0.5834], ["Si", 0.3249, 0.6704, 0.5828], ["Si", 0.326, 0.1635, 0.586], ["Si", 0.4959, 0.5028, 0.5847], ["Si", 0.6593, 0.8356, 0.5837], ["Si", 0.5013, 0.0014, 0.5829], ["Si", 0.6743, 0.3417, 0.5855], ["Si", 0.8362, 0.6747, 0.583], ["Si", 0.8353, 0.1677, 0.585], ["C", 0.1614, 0.665, 0.5684], ["C", 0.3332, 0.0012, 0.5714], ["C", 0.1633, 0.1674, 0.5707], ["C", 0.3333, 0.5057, 0.5701], ["C", 0.4952, 0.8331, 0.5694], ["C", 0.4991, 0.3338, 0.5735], ["C", 0.6644, 0.669, 0.5718], ["C", 0.8313, 0.9991, 0.5711], ["C", 0.6695, 0.1714, 0.5715], ["C", 0.8315, 0.5055, 0.5694], ["C", 0.0028, 0.8347, 0.569], ["C", 0.0017, 0.3334, 0.571], ["Si", 0.1658, 0.6665, 0.5292], ["Si", 0.3333, 0.0005, 0.5306], ["Si", 0.166, 0.1668, 0.5304], ["Si", 0.3333, 0.5012, 0.53], ["Si", 0.499, 0.8329, 0.5298], ["Si", 0.5, 0.3331, 0.5315], ["Si", 0.6658, 0.6669, 0.5307], ["Si", 0.8328, 0.0, 0.5305], ["Si", 0.6674, 0.1679, 0.5308], ["Si", 0.8326, 0.5011, 0.5298], ["Si", 0.0007, 0.8333, 0.5295], ["Si", 0.0004, 0.3327, 0.5303], ["C", 0.1667, 0.5, 0.517], ["C", 0.3333, 0.8333, 0.517], ["C", 0.1667, 1.0, 0.517], ["C", 0.3333, 0.3333, 0.517], ["C", 0.5, 0.6667, 0.517], ["C", 0.5, 0.1667, 0.517], ["C", 0.6667, 0.5, 0.517], ["C", 0.8333, 0.8333, 0.517], ["C", 0.6667, 1.0, 0.517], ["C", 0.8333, 0.3333, 0.517], ["C", 0.0, 0.6667, 0.517], ["C", 0.0, 0.1667, 0.517], ["Si", 0.1667, 0.5, 0.4767], ["Si", 0.3333, 0.8333, 0.4767], ["Si", 0.1667, 1.0, 0.4767], ["Si", 0.3333, 0.3333, 0.4767], ["Si", 0.5, 0.6667, 0.4767], ["Si", 0.5, 0.1667, 0.4767], ["Si", 0.6667, 0.5, 0.4767], ["Si", 0.8333, 0.8333, 0.4767], ["Si", 0.6667, 1.0, 0.4767], ["Si", 0.8333, 0.3333, 0.4767], ["Si", 0.0, 0.6667, 0.4767], ["Si", 0.0, 0.1667, 0.4767], ["C", 0.1667, 0.6667, 0.4632], ["C", 0.3333, 0.0, 0.4632], ["C", 0.1667, 0.1667, 0.4632], ["C", 0.3333, 0.5, 0.4632], ["C", 0.5, 0.8333, 0.4632], ["C", 0.5, 0.3333, 0.4632], ["C", 0.6667, 0.6667, 0.4632], ["C", 0.8333, 0.0, 0.4632], ["C", 0.6667, 0.1667, 0.4632], ["C", 0.8333, 0.5, 0.4632], ["C", 0.0, 0.8333, 0.4632], ["C", 0.0, 0.3333, 0.4632], ["Si", 0.1667, 0.6667, 0.423], ["Si", 0.3333, 0.0, 0.423], ["Si", 0.1667, 0.1667, 0.423], ["Si", 0.3333, 0.5, 0.423], ["Si", 0.5, 0.8333, 0.423], ["Si", 0.5, 0.3333, 0.423], ["Si", 0.6667, 0.6667, 0.423], ["Si", 0.8333, 0.0, 0.423], ["Si", 0.6667, 0.1667, 0.423], ["Si", 0.8333, 0.5, 0.423], ["Si", 0.0, 0.8333, 0.423], ["Si", 0.0, 0.3333, 0.423], ["C", 1.0, 0.5, 0.4097], ["C", 0.1667, 0.8333, 0.4097], ["C", 0.0, 0.0, 0.4097], ["C", 0.1667, 0.3333, 0.4097], ["C", 0.3333, 0.6667, 0.4097], ["C", 0.3333, 0.1667, 0.4097], ["C", 0.5, 0.5, 0.4097], ["C", 0.6667, 0.8333, 0.4097], ["C", 0.5, 1.0, 0.4097], ["C", 0.6667, 0.3333, 0.4097], ["C", 0.8333, 0.6667, 0.4097], ["C", 0.8333, 0.1667, 0.4097], ["Si", 1.0, 0.5, 0.3694], ["Si", 0.1667, 0.8333, 0.3694], ["Si", 0.0, 0.0, 0.3694], ["Si", 0.1667, 0.3333, 0.3694], ["Si", 0.3333, 0.6667, 0.3694], ["Si", 0.3333, 0.1667, 0.3694], ["Si", 0.5, 0.5, 0.3694], ["Si", 0.6667, 0.8333, 0.3694], ["Si", 0.5, 1.0, 0.3694], ["Si", 0.6667, 0.3333, 0.3694], ["Si", 0.8333, 0.6667, 0.3694], ["Si", 0.8333, 0.1667, 0.3694], ["C", 0.1667, 0.6667, 0.3559], ["C", 0.3333, 0.0, 0.3559], ["C", 0.1667, 0.1667, 0.3559], ["C", 0.3333, 0.5, 0.3559], ["C", 0.5, 0.8333, 0.3559], ["C", 0.5, 0.3333, 0.3559], ["C", 0.6667, 0.6667, 0.3559], ["C", 0.8333, 0.0, 0.3559], ["C", 0.6667, 0.1667, 0.3559], ["C", 0.8333, 0.5, 0.3559], ["C", 0.0, 0.8333, 0.3559], ["C", 0.0, 0.3333, 0.3559], ["H", 0.1667, 0.6667, 0.3331], ["H", 0.3333, 0.0, 0.3331], ["H", 0.1667, 0.1667, 0.3331], ["H", 0.3333, 0.5, 0.3331], ["H", 0.5, 0.8333, 0.3331], ["H", 0.5, 0.3333, 0.3331], ["H", 0.6667, 0.6667, 0.3331], ["H", 0.8333, 0.0, 0.3331], ["H", 0.6667, 0.1667, 0.3331], ["H", 0.8333, 0.5, 0.3331], ["H", 0.0, 0.8333, 0.3331], ["H", 0.0, 0.3333, 0.3331], ["Si", 0.9984, 0.5006, 0.9983], ["Si", 0.1619, 0.8252, 0.9996], ["Si", 0.0111, 0.007, 0.9977], ["Si", 0.1709, 0.3443, 0.0008], ["Si", 0.3316, 0.6634, 0.001], ["Si", 0.3344, 0.178, 0.9998], ["Si", 0.5043, 0.5041, 0.0013], ["Si", 0.67, 0.8365, 0.0007], ["Si", 0.5009, 0.0042, 0.0062], ["Si", 0.6674, 0.3376, 0.9995], ["Si", 0.8302, 0.6799, 0.9971], ["Si", 0.8417, 0.1703, 0.9988], ["C", 0.1662, 0.6642, 0.0139], ["C", 0.3312, 0.0028, 0.0111], ["C", 0.1688, 0.1741, 0.0133], ["C", 0.3379, 0.5035, 0.015], ["C", 0.5001, 0.8359, 0.0126], ["C", 0.5019, 0.3351, 0.0145], ["C", 0.6675, 0.6715, 0.0144], ["C", 0.8392, 0.0032, 0.0122], ["C", 0.671, 0.1698, 0.0125], ["C", 0.8337, 0.5084, 0.011], ["C", 0.0015, 0.8367, 0.0124], ["C", 0.0008, 0.337, 0.0138], ["Si", 0.1654, 0.6649, 0.0537], ["Si", 0.3322, 0.0005, 0.0537], ["Si", 0.1667, 0.1682, 0.0535], ["Si", 0.3337, 0.5, 0.0543], ["Si", 0.5, 0.8331, 0.0542], ["Si", 0.5002, 0.3339, 0.054], ["Si", 0.6676, 0.6673, 0.0539], ["Si", 0.8357, 0.0009, 0.053], ["Si", 0.6682, 0.1678, 0.0539], ["Si", 0.8336, 0.5028, 0.0524], ["Si", 0.9992, 0.8332, 0.0529], ["Si", 0.0003, 0.334, 0.0536], ["C", 0.1667, 0.5, 0.067], ["C", 0.3333, 0.8333, 0.067], ["C", 0.1667, 1.0, 0.067], ["C", 0.3333, 0.3333, 0.067], ["C", 0.5, 0.6667, 0.067], ["C", 0.5, 0.1667, 0.067], ["C", 0.6667, 0.5, 0.067], ["C", 0.8333, 0.8333, 0.067], ["C", 0.6667, 1.0, 0.067], ["C", 0.8333, 0.3333, 0.067], ["C", 0.0, 0.6667, 0.067], ["C", 0.0, 0.1667, 0.067], ["Si", 0.1667, 0.5, 0.1073], ["Si", 0.3333, 0.8333, 0.1073], ["Si", 0.1667, 1.0, 0.1073], ["Si", 0.3333, 0.3333, 0.1073], ["Si", 0.5, 0.6667, 0.1073], ["Si", 0.5, 0.1667, 0.1073], ["Si", 0.6667, 0.5, 0.1073], ["Si", 0.8333, 0.8333, 0.1073], ["Si", 0.6667, 1.0, 0.1073], ["Si", 0.8333, 0.3333, 0.1073], ["Si", 0.0, 0.6667, 0.1073], ["Si", 0.0, 0.1667, 0.1073], ["C", 0.1667, 0.6667, 0.1207], ["C", 0.3333, 0.0, 0.1207], ["C", 0.1667, 0.1667, 0.1207], ["C", 0.3333, 0.5, 0.1207], ["C", 0.5, 0.8333, 0.1207], ["C", 0.5, 0.3333, 0.1207], ["C", 0.6667, 0.6667, 0.1207], ["C", 0.8333, 0.0, 0.1207], ["C", 0.6667, 0.1667, 0.1207], ["C", 0.8333, 0.5, 0.1207], ["C", 0.0, 0.8333, 0.1207], ["C", 0.0, 0.3333, 0.1207], ["Si", 0.1667, 0.6667, 0.161], ["Si", 0.3333, 0.0, 0.161], ["Si", 0.1667, 0.1667, 0.161], ["Si", 0.3333, 0.5, 0.161], ["Si", 0.5, 0.8333, 0.161], ["Si", 0.5, 0.3333, 0.161], ["Si", 0.6667, 0.6667, 0.161], ["Si", 0.8333, 0.0, 0.161], ["Si", 0.6667, 0.1667, 0.161], ["Si", 0.8333, 0.5, 0.161], ["Si", 0.0, 0.8333, 0.161], ["Si", 0.0, 0.3333, 0.161], ["C", 1.0, 0.5, 0.1743], ["C", 0.1667, 0.8333, 0.1743], ["C", 0.0, 0.0, 0.1743], ["C", 0.1667, 0.3333, 0.1743], ["C", 0.3333, 0.6667, 0.1743], ["C", 0.3333, 0.1667, 0.1743], ["C", 0.5, 0.5, 0.1743], ["C", 0.6667, 0.8333, 0.1743], ["C", 0.5, 1.0, 0.1743], ["C", 0.6667, 0.3333, 0.1743], ["C", 0.8333, 0.6667, 0.1743], ["C", 0.8333, 0.1667, 0.1743], ["Si", 1.0, 0.5, 0.2146], ["Si", 0.1667, 0.8333, 0.2146], ["Si", 0.0, 0.0, 0.2146], ["Si", 0.1667, 0.3333, 0.2146], ["Si", 0.3333, 0.6667, 0.2146], ["Si", 0.3333, 0.1667, 0.2146], ["Si", 0.5, 0.5, 0.2146], ["Si", 0.6667, 0.8333, 0.2146], ["Si", 0.5, 1.0, 0.2146], ["Si", 0.6667, 0.3333, 0.2146], ["Si", 0.8333, 0.6667, 0.2146], ["Si", 0.8333, 0.1667, 0.2146], ["C", 0.1667, 0.6667, 0.2281], ["C", 0.3333, 0.0, 0.2281], ["C", 0.1667, 0.1667, 0.2281], ["C", 0.3333, 0.5, 0.2281], ["C", 0.5, 0.8333, 0.2281], ["C", 0.5, 0.3333, 0.2281], ["C", 0.6667, 0.6667, 0.2281], ["C", 0.8333, 0.0, 0.2281], ["C", 0.6667, 0.1667, 0.2281], ["C", 0.8333, 0.5, 0.2281], ["C", 0.0, 0.8333, 0.2281], ["C", 0.0, 0.3333, 0.2281], ["H", 0.1667, 0.6667, 0.2509], ["H", 0.3333, 0.0, 0.2509], ["H", 0.1667, 0.1667, 0.2509], ["H", 0.3333, 0.5, 0.2509], ["H", 0.5, 0.8333, 0.2509], ["H", 0.5, 0.3333, 0.2509], ["H", 0.6667, 0.6667, 0.2509], ["H", 0.8333, 0.0, 0.2509], ["H", 0.6667, 0.1667, 0.2509], ["H", 0.8333, 0.5, 0.2509], ["H", 0.0, 0.8333, 0.2509], ["H", 0.0, 0.3333, 0.2509], ["O", 0.7287, 0.1814, 0.8014], ["O", 0.1628, 0.8036, 0.6175], ["O", 0.855, 0.1822, 0.9646], ["O", 0.67, 0.8317, 0.9662], ["B", 0.2132, 0.6838, 0.7816], ["Al", 0.5103, 0.3485, 0.9509], ["Al", 0.9543, 0.7505, 0.7866], ["B", 0.3928, 0.5558, 0.6849], ["O", 0.1527, 0.1815, 0.7779], ["O", 0.0218, 0.5645, 0.7006], ["O", 0.5876, 0.1733, 0.6738], ["B", 0.7563, 0.0668, 0.8095], ["B", 0.0394, 0.0754, 0.7233], ["O", 0.3288, 0.5168, 0.6579], ["O", 0.1878, 0.2679, 0.8243], ["O", 0.9783, 0.4915, 0.6156], ["B", 0.4717, 0.1651, 0.6861], ["B", 0.1018, 0.0797, 0.8922], ["O", 0.2903, 0.9807, 0.938], ["O", 0.6775, 0.9774, 0.8326], ["O", 0.0442, 0.0188, 0.9638], ["O", 0.9348, 0.2719, 0.8645], ["O", 0.4474, 0.6919, 0.6942], ["O", 0.7346, 0.9799, 0.7819], ["O", 0.6931, 0.0103, 0.9165], ["B", 0.2481, 0.1993, 0.7554], ["O", 0.6417, 0.8516, 0.6185], ["O", 0.5598, 0.1304, 0.9053], ["O", 0.2972, 0.6494, 0.7998], ["O", 0.5713, 0.1496, 0.7394], ["Al", 0.2326, 0.3808, 0.9028], ["O", 0.2341, 0.8622, 0.8598], ["O", 0.594, 0.9452, 0.6602], ["O", 0.1848, 0.196, 0.9117], ["O", 0.0916, 0.9572, 0.9036], ["O", 0.6876, 0.4563, 0.7406], ["B", 0.8891, 0.6806, 0.8461], ["O", 0.2905, 0.1484, 0.6195], ["O", 0.2734, 0.2477, 0.6699], ["B", 0.0157, 0.572, 0.6725], ["O", 0.5128, 0.9877, 0.6175], ["O", 0.0155, 0.9864, 0.7001], ["Al", 0.9323, 0.0455, 0.7752], ["O", 0.7503, 0.816, 0.9211], ["O", 0.8084, 0.1734, 0.6698], ["O", 0.8808, 0.492, 0.6594], ["O", 0.4521, 0.5486, 0.8115], ["B", 0.6814, 0.1279, 0.9103], ["O", 0.5128, 0.4976, 0.9671], ["O", 0.4817, 0.3594, 0.834], ["O", 0.4356, 0.1977, 0.8723], ["O", 0.3887, 0.2596, 0.761], ["O", 0.8326, 0.1666, 0.6196], ["B", 0.8852, 0.1663, 0.6473], ["O", 0.144, 0.6587, 0.6574], ["O", 0.1856, 0.3799, 0.9661], ["O", 0.5361, 0.7433, 0.7807], ["Al", 0.1956, 0.8901, 0.8218], ["O", 0.1888, 0.1508, 0.7293], ["O", 0.9163, 0.1227, 0.8114], ["O", 0.4704, 0.2794, 0.6978], ["O", 0.9407, 0.6893, 0.8724], ["O", 0.3331, 0.644, 0.9667], ["B", 0.5873, 0.0386, 0.7327], ["O", 0.4757, 0.8866, 0.8651], ["B", 0.3769, 0.9033, 0.8494], ["O", 0.935, 0.8365, 0.6608], ["B", 0.424, 0.6471, 0.797], ["Al", 0.6308, 0.4974, 0.811], ["Al", 0.1903, 0.071, 0.9394], ["O", 0.9898, 0.4824, 0.964], ["Al", 0.0744, 0.657, 0.7318], ["O", 0.2943, 0.6748, 0.6174], ["O", 0.5429, 0.9155, 0.7488], ["O", 0.1837, 0.6296, 0.7551], ["B", 0.747, 0.7868, 0.9496], ["B", 0.5831, 0.9278, 0.6313], ["O", 0.2831, 0.4335, 0.8689], ["B", 0.6127, 0.9159, 0.8573], ["B", 0.2915, 0.5143, 0.953], ["O", 0.9298, 0.6464, 0.7524], ["O", 0.8514, 0.7053, 0.6177], ["O", 0.2114, 0.355, 0.6189], ["O", 0.3377, 0.2053, 0.965], ["B", 0.6579, 0.2457, 0.8111], ["O", 0.0539, 0.3597, 0.9106], ["O", 0.0034, 0.158, 0.6514], ["O", 0.1529, 0.7428, 0.9175], ["B", 0.3421, 0.4672, 0.633], ["Al", 0.1033, 0.8061, 0.8883], ["O", 0.8156, 0.266, 0.9102], ["O", 0.6839, 0.8727, 0.8765], ["B", 0.2015, 0.8344, 0.9396], ["Al", 0.3498, 0.4156, 0.8378], ["B", 0.5109, 0.2634, 0.8484], ["O", 0.6327, 0.02, 0.7057], ["O", 0.4717, 0.5102, 0.6194], ["Al", 0.0155, 0.1939, 0.8434], ["O", 0.6268, 0.3312, 0.7928], ["Al", 0.5624, 0.2917, 0.7554], ["Al", 0.1666, 0.1754, 0.6408], ["O", 0.3363, 0.5106, 0.927], ["O", 0.7512, 0.6085, 0.7827], ["B", 0.2469, 0.9412, 0.7043], ["O", 0.0425, 0.0907, 0.8684], ["O", 0.9978, 0.9679, 0.6176], ["O", 0.7508, 0.5827, 0.8385], ["O", 0.3408, 0.0265, 0.6865], ["B", 0.372, 0.3216, 0.6897], ["O", 0.1692, 0.8452, 0.7215], ["O", 0.9862, 0.7738, 0.8248], ["O", 0.2103, 0.0594, 0.8147], ["O", 0.1428, 0.7833, 0.9666], ["B", 0.9365, 0.2989, 0.8919], ["B", 0.1948, 0.7064, 0.631], ["B", 0.9258, 0.834, 0.6325], ["O", 0.1498, 0.764, 0.7914], ["Al", 0.9446, 0.3338, 0.943], ["B", 0.6626, 0.0991, 0.6767], ["O", 0.961, 0.9031, 0.7757], ["B", 0.6014, 0.8801, 0.7708], ["O", 0.7175, 0.3737, 0.6198], ["O", 0.648, 0.3247, 0.9654], ["B", 0.1897, 0.1639, 0.8059], ["B", 0.8548, 0.4515, 0.632], ["B", 0.7805, 0.5633, 0.7566], ["O", 0.5017, 0.3183, 0.9152], ["B", 0.5024, 0.2176, 0.8985], ["Al", 0.6057, 0.8496, 0.6912], ["O", 0.3992, 0.4524, 0.7007], ["O", 0.9416, 0.0897, 0.7385], ["O", 0.387, 0.9452, 0.8222], ["O", 0.618, 0.2391, 0.8392], ["O", 0.7604, 0.8423, 0.6909], ["B", 0.899, 0.8917, 0.6845], ["O", 0.8138, 0.7158, 0.9628], ["B", 0.705, 0.896, 0.9051]]}, "structure_after_r2scan": {"lattice_angstrom": [[9.228, 5.328, 0.0], [-9.228, 5.328, 0.0], [0.0, 0.0, 46.927]], "sites_fractional": [["Si", 0.9953, 0.498, 0.5813], ["Si", 0.167, 0.8285, 0.5833], ["Si", 0.9988, 0.9945, 0.5822], ["Si", 0.1712, 0.336, 0.5831], ["Si", 0.3254, 0.6679, 0.5829], ["Si", 0.3261, 0.1625, 0.5863], ["Si", 0.495, 0.5006, 0.5846], ["Si", 0.6595, 0.8337, 0.5835], ["Si", 0.5018, 0.9997, 0.5834], ["Si", 0.6745, 0.3402, 0.5859], ["Si", 0.8358, 0.673, 0.5829], ["Si", 0.8359, 0.1661, 0.5852], ["C", 0.1617, 0.6634, 0.5685], ["C", 0.3337, 0.0, 0.5718], ["C", 0.1635, 0.1657, 0.5704], ["C", 0.3326, 0.5034, 0.57], ["C", 0.4951, 0.8316, 0.5694], ["C", 0.4996, 0.3326, 0.5736], ["C", 0.6638, 0.667, 0.5717], ["C", 0.8316, 0.9977, 0.5711], ["C", 0.6695, 0.1699, 0.5718], ["C", 0.8316, 0.5042, 0.5695], ["C", 0.0033, 0.8332, 0.5691], ["C", 0.0012, 0.3319, 0.5709], ["Si", 0.1658, 0.6661, 0.5294], ["Si", 0.3334, 0.0002, 0.5309], ["Si", 0.1659, 0.1664, 0.5303], ["Si", 0.3331, 0.5009, 0.5301], ["Si", 0.4988, 0.8326, 0.5299], ["Si", 0.5002, 0.3328, 0.5316], ["Si", 0.6657, 0.6664, 0.5307], ["Si", 0.8329, 0.9998, 0.5305], ["Si", 0.6673, 0.1677, 0.531], ["Si", 0.8326, 0.5009, 0.53], ["Si", 0.001, 0.8329, 0.5297], ["Si", 0.0003, 0.3325, 0.5304], ["C", 0.1667, 0.5, 0.517], ["C", 0.3333, 0.8333, 0.517], ["C", 0.1667, 1.0, 0.517], ["C", 0.3333, 0.3333, 0.517], ["C", 0.5, 0.6667, 0.517], ["C", 0.5, 0.1667, 0.517], ["C", 0.6667, 0.5, 0.517], ["C", 0.8333, 0.8333, 0.517], ["C", 0.6667, 1.0, 0.517], ["C", 0.8333, 0.3333, 0.517], ["C", 0.0, 0.6667, 0.517], ["C", 0.0, 0.1667, 0.517], ["Si", 0.1667, 0.5, 0.4767], ["Si", 0.3333, 0.8333, 0.4767], ["Si", 0.1667, 1.0, 0.4767], ["Si", 0.3333, 0.3333, 0.4767], ["Si", 0.5, 0.6667, 0.4767], ["Si", 0.5, 0.1667, 0.4767], ["Si", 0.6667, 0.5, 0.4767], ["Si", 0.8333, 0.8333, 0.4767], ["Si", 0.6667, 1.0, 0.4767], ["Si", 0.8333, 0.3333, 0.4767], ["Si", 0.0, 0.6667, 0.4767], ["Si", 0.0, 0.1667, 0.4767], ["C", 0.1667, 0.6667, 0.4632], ["C", 0.3333, 0.0, 0.4632], ["C", 0.1667, 0.1667, 0.4632], ["C", 0.3333, 0.5, 0.4632], ["C", 0.5, 0.8333, 0.4632], ["C", 0.5, 0.3333, 0.4632], ["C", 0.6667, 0.6667, 0.4632], ["C", 0.8333, 0.0, 0.4632], ["C", 0.6667, 0.1667, 0.4632], ["C", 0.8333, 0.5, 0.4632], ["C", 0.0, 0.8333, 0.4632], ["C", 0.0, 0.3333, 0.4632], ["Si", 0.1667, 0.6667, 0.423], ["Si", 0.3333, 0.0, 0.423], ["Si", 0.1667, 0.1667, 0.423], ["Si", 0.3333, 0.5, 0.423], ["Si", 0.5, 0.8333, 0.423], ["Si", 0.5, 0.3333, 0.423], ["Si", 0.6667, 0.6667, 0.423], ["Si", 0.8333, 0.0, 0.423], ["Si", 0.6667, 0.1667, 0.423], ["Si", 0.8333, 0.5, 0.423], ["Si", 0.0, 0.8333, 0.423], ["Si", 0.0, 0.3333, 0.423], ["C", 1.0, 0.5, 0.4097], ["C", 0.1667, 0.8333, 0.4097], ["C", 0.0, 0.0, 0.4097], ["C", 0.1667, 0.3333, 0.4097], ["C", 0.3333, 0.6667, 0.4097], ["C", 0.3333, 0.1667, 0.4097], ["C", 0.5, 0.5, 0.4097], ["C", 0.6667, 0.8333, 0.4097], ["C", 0.5, 1.0, 0.4097], ["C", 0.6667, 0.3333, 0.4097], ["C", 0.8333, 0.6667, 0.4097], ["C", 0.8333, 0.1667, 0.4097], ["Si", 1.0, 0.5, 0.3694], ["Si", 0.1667, 0.8333, 0.3694], ["Si", 0.0, 0.0, 0.3694], ["Si", 0.1667, 0.3333, 0.3694], ["Si", 0.3333, 0.6667, 0.3694], ["Si", 0.3333, 0.1667, 0.3694], ["Si", 0.5, 0.5, 0.3694], ["Si", 0.6667, 0.8333, 0.3694], ["Si", 0.5, 1.0, 0.3694], ["Si", 0.6667, 0.3333, 0.3694], ["Si", 0.8333, 0.6667, 0.3694], ["Si", 0.8333, 0.1667, 0.3694], ["C", 0.1667, 0.6667, 0.3559], ["C", 0.3333, 0.0, 0.3559], ["C", 0.1667, 0.1667, 0.3559], ["C", 0.3333, 0.5, 0.3559], ["C", 0.5, 0.8333, 0.3559], ["C", 0.5, 0.3333, 0.3559], ["C", 0.6667, 0.6667, 0.3559], ["C", 0.8333, 0.0, 0.3559], ["C", 0.6667, 0.1667, 0.3559], ["C", 0.8333, 0.5, 0.3559], ["C", 0.0, 0.8333, 0.3559], ["C", 0.0, 0.3333, 0.3559], ["H", 0.1667, 0.6667, 0.3331], ["H", 0.3333, 0.0, 0.3331], ["H", 0.1667, 0.1667, 0.3331], ["H", 0.3333, 0.5, 0.3331], ["H", 0.5, 0.8333, 0.3331], ["H", 0.5, 0.3333, 0.3331], ["H", 0.6667, 0.6667, 0.3331], ["H", 0.8333, 0.0, 0.3331], ["H", 0.6667, 0.1667, 0.3331], ["H", 0.8333, 0.5, 0.3331], ["H", 0.0, 0.8333, 0.3331], ["H", 0.0, 0.3333, 0.3331], ["Si", 0.9972, 0.4973, 0.9983], ["Si", 0.1609, 0.8223, 0.0004], ["Si", 0.0103, 0.0022, 0.9981], ["Si", 0.1681, 0.34, 0.0009], ["Si", 0.3311, 0.6602, 0.0005], ["Si", 0.3341, 0.1744, 0.0004], ["Si", 0.5042, 0.5003, 0.0012], ["Si", 0.6707, 0.8328, 0.0006], ["Si", 0.5005, 0.0017, 0.0057], ["Si", 0.6668, 0.3342, 0.9998], ["Si", 0.8309, 0.6739, 0.9984], ["Si", 0.8407, 0.1665, 0.9991], ["C", 0.1665, 0.6612, 0.0139], ["C", 0.3307, 0.9999, 0.0117], ["C", 0.1678, 0.1713, 0.0134], ["C", 0.337, 0.5, 0.0146], ["C", 0.5, 0.8331, 0.0121], ["C", 0.5016, 0.3325, 0.0148], ["C", 0.6665, 0.6676, 0.0146], ["C", 0.8386, 0.9998, 0.0124], ["C", 0.6706, 0.1669, 0.0126], ["C", 0.8334, 0.5044, 0.0116], ["C", 0.0009, 0.8333, 0.0132], ["C", 0.9999, 0.3341, 0.014], ["Si", 0.1654, 0.6641, 0.0536], ["Si", 0.3324, 0.0001, 0.0538], ["Si", 0.1665, 0.1679, 0.0534], ["Si", 0.3335, 0.4994, 0.054], ["Si", 0.4999, 0.8327, 0.054], ["Si", 0.5001, 0.3336, 0.054], ["Si", 0.6672, 0.6666, 0.0539], ["Si", 0.8356, 0.0002, 0.0529], ["Si", 0.6679, 0.1671, 0.0539], ["Si", 0.8335, 0.5018, 0.0526], ["Si", 0.9991, 0.8326, 0.0532], ["Si", 0.0002, 0.3335, 0.0536], ["C", 0.1667, 0.5, 0.067], ["C", 0.3333, 0.8333, 0.067], ["C", 0.1667, 1.0, 0.067], ["C", 0.3333, 0.3333, 0.067], ["C", 0.5, 0.6667, 0.067], ["C", 0.5, 0.1667, 0.067], ["C", 0.6667, 0.5, 0.067], ["C", 0.8333, 0.8333, 0.067], ["C", 0.6667, 1.0, 0.067], ["C", 0.8333, 0.3333, 0.067], ["C", 0.0, 0.6667, 0.067], ["C", 0.0, 0.1667, 0.067], ["Si", 0.1667, 0.5, 0.1073], ["Si", 0.3333, 0.8333, 0.1073], ["Si", 0.1667, 1.0, 0.1073], ["Si", 0.3333, 0.3333, 0.1073], ["Si", 0.5, 0.6667, 0.1073], ["Si", 0.5, 0.1667, 0.1073], ["Si", 0.6667, 0.5, 0.1073], ["Si", 0.8333, 0.8333, 0.1073], ["Si", 0.6667, 1.0, 0.1073], ["Si", 0.8333, 0.3333, 0.1073], ["Si", 0.0, 0.6667, 0.1073], ["Si", 0.0, 0.1667, 0.1073], ["C", 0.1667, 0.6667, 0.1207], ["C", 0.3333, 0.0, 0.1207], ["C", 0.1667, 0.1667, 0.1207], ["C", 0.3333, 0.5, 0.1207], ["C", 0.5, 0.8333, 0.1207], ["C", 0.5, 0.3333, 0.1207], ["C", 0.6667, 0.6667, 0.1207], ["C", 0.8333, 0.0, 0.1207], ["C", 0.6667, 0.1667, 0.1207], ["C", 0.8333, 0.5, 0.1207], ["C", 0.0, 0.8333, 0.1207], ["C", 0.0, 0.3333, 0.1207], ["Si", 0.1667, 0.6667, 0.161], ["Si", 0.3333, 0.0, 0.161], ["Si", 0.1667, 0.1667, 0.161], ["Si", 0.3333, 0.5, 0.161], ["Si", 0.5, 0.8333, 0.161], ["Si", 0.5, 0.3333, 0.161], ["Si", 0.6667, 0.6667, 0.161], ["Si", 0.8333, 0.0, 0.161], ["Si", 0.6667, 0.1667, 0.161], ["Si", 0.8333, 0.5, 0.161], ["Si", 0.0, 0.8333, 0.161], ["Si", 0.0, 0.3333, 0.161], ["C", 1.0, 0.5, 0.1743], ["C", 0.1667, 0.8333, 0.1743], ["C", 0.0, 0.0, 0.1743], ["C", 0.1667, 0.3333, 0.1743], ["C", 0.3333, 0.6667, 0.1743], ["C", 0.3333, 0.1667, 0.1743], ["C", 0.5, 0.5, 0.1743], ["C", 0.6667, 0.8333, 0.1743], ["C", 0.5, 1.0, 0.1743], ["C", 0.6667, 0.3333, 0.1743], ["C", 0.8333, 0.6667, 0.1743], ["C", 0.8333, 0.1667, 0.1743], ["Si", 1.0, 0.5, 0.2146], ["Si", 0.1667, 0.8333, 0.2146], ["Si", 0.0, 0.0, 0.2146], ["Si", 0.1667, 0.3333, 0.2146], ["Si", 0.3333, 0.6667, 0.2146], ["Si", 0.3333, 0.1667, 0.2146], ["Si", 0.5, 0.5, 0.2146], ["Si", 0.6667, 0.8333, 0.2146], ["Si", 0.5, 1.0, 0.2146], ["Si", 0.6667, 0.3333, 0.2146], ["Si", 0.8333, 0.6667, 0.2146], ["Si", 0.8333, 0.1667, 0.2146], ["C", 0.1667, 0.6667, 0.2281], ["C", 0.3333, 0.0, 0.2281], ["C", 0.1667, 0.1667, 0.2281], ["C", 0.3333, 0.5, 0.2281], ["C", 0.5, 0.8333, 0.2281], ["C", 0.5, 0.3333, 0.2281], ["C", 0.6667, 0.6667, 0.2281], ["C", 0.8333, 0.0, 0.2281], ["C", 0.6667, 0.1667, 0.2281], ["C", 0.8333, 0.5, 0.2281], ["C", 0.0, 0.8333, 0.2281], ["C", 0.0, 0.3333, 0.2281], ["H", 0.1667, 0.6667, 0.2509], ["H", 0.3333, 0.0, 0.2509], ["H", 0.1667, 0.1667, 0.2509], ["H", 0.3333, 0.5, 0.2509], ["H", 0.5, 0.8333, 0.2509], ["H", 0.5, 0.3333, 0.2509], ["H", 0.6667, 0.6667, 0.2509], ["H", 0.8333, 0.0, 0.2509], ["H", 0.6667, 0.1667, 0.2509], ["H", 0.8333, 0.5, 0.2509], ["H", 0.0, 0.8333, 0.2509], ["H", 0.0, 0.3333, 0.2509], ["O", 0.7437, 0.1528, 0.8056], ["O", 0.1641, 0.7997, 0.6179], ["O", 0.8582, 0.1764, 0.965], ["O", 0.6741, 0.823, 0.9662], ["B", 0.2144, 0.6323, 0.7835], ["Al", 0.5095, 0.3411, 0.9509], ["Al", 0.956, 0.7048, 0.7889], ["B", 0.382, 0.5238, 0.686], ["O", 0.1642, 0.1326, 0.7804], ["O", 0.0289, 0.5572, 0.7012], ["O", 0.5659, 0.1374, 0.6787], ["B", 0.7625, 0.0314, 0.8114], ["B", 0.0249, 0.9922, 0.7282], ["O", 0.3197, 0.4858, 0.659], ["O", 0.1944, 0.2267, 0.8261], ["O", 0.9789, 0.4893, 0.6158], ["B", 0.4538, 0.1257, 0.694], ["B", 0.1042, 0.0524, 0.8937], ["O", 0.3007, 0.9728, 0.9404], ["O", 0.6765, 0.9366, 0.833], ["O", 0.0454, 0.0094, 0.9644], ["O", 0.9426, 0.243, 0.8656], ["O", 0.4437, 0.6609, 0.695], ["O", 0.741, 0.9501, 0.7831], ["O", 0.703, 0.9909, 0.9171], ["B", 0.2518, 0.121, 0.7599], ["O", 0.6404, 0.8454, 0.6182], ["O", 0.5667, 0.1118, 0.9121], ["O", 0.3039, 0.5993, 0.8009], ["O", 0.6038, 0.1099, 0.7459], ["Al", 0.2358, 0.3602, 0.9035], ["O", 0.2398, 0.8259, 0.8621], ["O", 0.5777, 0.9191, 0.6604], ["O", 0.1829, 0.1735, 0.9125], ["O", 0.1002, 0.9342, 0.9057], ["O", 0.6824, 0.4082, 0.745], ["B", 0.8939, 0.6436, 0.8492], ["O", 0.2909, 0.1494, 0.6197], ["O", 0.2541, 0.2012, 0.6733], ["B", 0.0207, 0.5668, 0.6731], ["O", 0.5137, 0.9836, 0.6179], ["O", 0.9866, 0.8961, 0.7069], ["Al", 0.9353, 0.0025, 0.7784], ["O", 0.758, 0.7972, 0.9221], ["O", 0.7909, 0.1519, 0.6692], ["O", 0.8838, 0.4883, 0.66], ["O", 0.4631, 0.5043, 0.8131], ["B", 0.6902, 0.1092, 0.9125], ["O", 0.512, 0.4905, 0.967], ["O", 0.4868, 0.3188, 0.8386], ["O", 0.4339, 0.1481, 0.8757], ["O", 0.3907, 0.1751, 0.7633], ["O", 0.8393, 0.1648, 0.6196], ["B", 0.8797, 0.1549, 0.648], ["O", 0.1463, 0.6514, 0.6574], ["O", 0.1743, 0.3741, 0.9655], ["O", 0.5506, 0.7086, 0.7847], ["Al", 0.197, 0.841, 0.8239], ["O", 0.1817, 0.042, 0.7347], ["O", 0.9226, 0.0828, 0.8135], ["O", 0.4535, 0.2482, 0.7021], ["O", 0.9482, 0.6611, 0.8757], ["O", 0.3322, 0.637, 0.9661], ["B", 0.6004, 0.9956, 0.7346], ["O", 0.4862, 0.8643, 0.8679], ["B", 0.3829, 0.8697, 0.8515], ["O", 0.957, 0.8396, 0.6598], ["B", 0.4343, 0.605, 0.7987], ["Al", 0.6342, 0.4608, 0.8149], ["Al", 0.1939, 0.0567, 0.941], ["O", 0.9862, 0.476, 0.9641], ["Al", 0.0825, 0.6273, 0.7345], ["O", 0.2964, 0.6704, 0.6176], ["O", 0.5557, 0.8646, 0.7484], ["O", 0.18, 0.5773, 0.7572], ["B", 0.7508, 0.7736, 0.9507], ["B", 0.5761, 0.9151, 0.6314], ["O", 0.2848, 0.4026, 0.8694], ["B", 0.6193, 0.8876, 0.8588], ["B", 0.2898, 0.5072, 0.9526], ["O", 0.9288, 0.5959, 0.7559], ["O", 0.8525, 0.7047, 0.6176], ["O", 0.2062, 0.3463, 0.6186], ["O", 0.3368, 0.1993, 0.9655], ["B", 0.6661, 0.2093, 0.8158], ["O", 0.0603, 0.3455, 0.911], ["O", 0.9993, 0.1501, 0.6534], ["O", 0.1733, 0.7318, 0.92], ["B", 0.3368, 0.4548, 0.6326], ["Al", 0.1126, 0.7822, 0.8905], ["O", 0.8221, 0.2455, 0.9103], ["O", 0.6941, 0.8497, 0.8777], ["B", 0.2111, 0.8261, 0.9415], ["Al", 0.3553, 0.3753, 0.8398], ["B", 0.513, 0.2196, 0.8524], ["O", 0.6344, 0.9859, 0.7063], ["O", 0.4678, 0.5057, 0.6192], ["Al", 0.0215, 0.1617, 0.845], ["O", 0.6312, 0.2921, 0.7977], ["Al", 0.5755, 0.2409, 0.7603], ["Al", 0.1595, 0.1614, 0.6419], ["O", 0.3368, 0.4952, 0.9273], ["O", 0.7537, 0.566, 0.7863], ["B", 0.2363, 0.9423, 0.7224], ["O", 0.0414, 0.0546, 0.8698], ["O", 0.0023, 0.9688, 0.6175], ["O", 0.7548, 0.5443, 0.8425], ["O", 0.3435, 0.9921, 0.703], ["B", 0.3573, 0.2867, 0.6917], ["O", 0.176, 0.816, 0.7342], ["O", 0.9893, 0.7292, 0.8271], ["O", 0.2117, 0.0128, 0.8186], ["O", 0.1383, 0.7793, 0.9674], ["B", 0.9414, 0.276, 0.8926], ["B", 0.1969, 0.7025, 0.6313], ["B", 0.9339, 0.8327, 0.6318], ["O", 0.1517, 0.7108, 0.7947], ["Al", 0.964, 0.3291, 0.9446], ["B", 0.6485, 0.071, 0.6784], ["O", 0.9616, 0.8587, 0.7783], ["B", 0.6104, 0.8403, 0.7724], ["O", 0.719, 0.3724, 0.6202], ["O", 0.6468, 0.32, 0.9659], ["B", 0.1952, 0.1181, 0.8091], ["B", 0.8566, 0.449, 0.6325], ["B", 0.7804, 0.5162, 0.7604], ["O", 0.4937, 0.2932, 0.9158], ["B", 0.5, 0.1857, 0.9023], ["Al", 0.5984, 0.8183, 0.6892], ["O", 0.378, 0.4167, 0.7023], ["O", 0.9581, 0.05, 0.7417], ["O", 0.3897, 0.9015, 0.8238], ["O", 0.622, 0.1966, 0.8437], ["O", 0.7529, 0.8109, 0.6859], ["B", 0.8912, 0.8488, 0.6844], ["O", 0.8162, 0.704, 0.9641], ["B", 0.7142, 0.8769, 0.906]]}, "definitions": "The barrier for holes is the channel's valence edge less the insulator's, and that for electrons is the insulator's conduction edge less the channel's. By our own rule, the glass's valence edge passes over one filled level for every 20 anions, which in oxides usually puts it 0.2 to 0.7 eV under the highest, and with nitrogen can put it further. Its conduction edge passes over up to as many empty levels that are spread over fewer than ten atoms.", "run_times": ["r²SCAN and HSE06 on the channel's crystal (8 atoms): 8 s on 16 vCPUs (Intel Xeon).", "melt, quench and vibrations of the glass with PET-MAD, 6 runs (125 atoms): 2,327 to 3,425 s each on 4 vCPUs (AMD EPYC).", "r²SCAN relaxation of the glass in the DFT code, 6 runs (125 atoms): 206 to 721 s each on 16 vCPUs (AMD EPYC, Intel Xeon).", "levels of the glass in the DFT code, once with HSE06 and twice with dielectric-dependent PBE0, 6 runs (125 atoms): 221 to 334 s each on 16 vCPUs (AMD EPYC).", "melt and quench of the insulator on the channel with PET-MAD, 10 runs (305 atoms): 788 to 6,338 s each on 16 vCPUs (AMD EPYC, Intel Xeon).", "r²SCAN relaxation of the stack in the DFT code, 10 runs (401 atoms): 216 to 737 s each on 16 vCPUs (AMD EPYC, Intel Xeon)."]}